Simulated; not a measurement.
{"material": "amorphous Sc₀.₈Ga₀.₂O₁.₅ on InAlAs₂", "family": "amorphous insulators on silicon, germanium and other cubic channels", "design": {"channel": "InAlAs2", "host": "Sc", "guest": "Ga", "share": 0.2, "nitrogen": 0}, "what": "one periodic stack of amorphous Sc₀.₈Ga₀.₂O₁.₅ and InAlAs₂(001), with two interfaces", "formula": "Al24Ga12In24Sc48As40O102", "method": "A stack is periodic, with two abrupt interfaces on InAlAs₂(001), and has no native oxide, interlayer, hydrogen or fixed charge. Both of the channel's faces end in Al and In. The insulator has just enough extra anions to take the electrons of the faces' cut bonds. The channel is an unstrained, ordered cell of eight atoms, and not a random alloy. The insulator was melted and quenched between the faces by the learned potential PET-MAD, with every mass set to 25 u, under restraints that keep the channel whole, its back bonds free of anions, the anions apart and the film unpolarised. Then r²SCAN relaxed it for up to about eight steps at one k-point, with the channel's inner planes held, and lined up the two sides by the potentials at their atoms. The insulator's edges are medians over 6 cells of the glass alone, which PET-MAD quenched and r²SCAN relaxed. They are from PBE0 with 1/ε∞ of exact exchange, in one snapshot of PET-MAD's zero-point and 300 K vibrations. The channel's edges are HSE06's at r²SCAN's lattice, with the valence edge raised as spin–orbit coupling raises r²SCAN's. The code is our DFT code, but for the channel's lattice and spin–orbit shift and the glass's ε∞, which are VASP's.", "check_against_measurements": {"summary": "This method failed its check, against internal photoemission from one group on 12 channels and photoemission from seven groups on silicon. Between channels, a change in the insulator's conduction edge over the channel's valence edge was 0.68 eV off (root mean square), where 0.5 was allowed and predicting no change gives 0.70. A change of insulator was 0.69 eV off for electrons, against 0.64, and 0.87 for holes, against 0.92. Without silica, both were about twice as far off as predicting no change. Against internal photoemission, the conduction edges of insulators other than silica lay 0.5 eV too low on silicon, on average, and 0.5 eV too high on germanium. Barriers for holes were 0.7 eV too high on average, and Al₂O₃'s and HfO₂'s on silicon 0.9 to 2.3 eV too high. Nine of the alloy channels weren't compared, SiGe among them. The channel's gap, which the barrier for electrons subtracts, is unchecked, as are the density, the permittivity and the bonds.", "properties": {}}, "caveats": ["The potential feels no long-range field, and it sets where the ions near the interface end up, and so the interface's dipole. Melting eight pairs again in r²SCAN moved their mean barriers by up to 0.7 eV, and the standard errors leave that out.", "A stack has a gap if r²SCAN gives it over 0.3 eV at its one k-point. The others are averaged in, and the mean is unsound if they are the majority.", "By our own rule, a cell is partly crystallised if its cations' strongest Bragg peak is over half a perfect crystal's. Glassy ones have 0.15 to 0.4 of it, and some lie between.", "The hybrid's gaps of these glasses can miss those of real films by about 2 eV either way. Silica's is 9.9 eV against a measured 8.9 (Afanas'ev and Stesmans, 2000)."], "this_stack": {"electron_barrier_ev": 1.504, "hole_barrier_ev": 2.914, "r2scan_gap_at_one_k_point_ev": 1.596}, "mean_of_all_stacks": {"electron_barrier_ev": 1.588, "hole_barrier_ev": 2.828, "percent_with_a_gap": 100.0}, "partly_crystallised": false, "strongest_bragg_peak_of_the_cations": 0.307, "mean_atom_of_the_channel_faces": {"bonds_to_insulator_anions": 2.062, "bonds_to_insulator_cations": 0.438, "bonds_along_the_face": 0.0, "share_with_under_four_bonds": 0.188}, "largest_force_left_ev_angstrom": 0.352, "quench_ps": 13.8, "structure_from_learned_potential": {"lattice_angstrom": [[11.771, 0.0, 0.0], [0.0, 11.771, 0.0], [0.0, 0.0, 32.732]], "sites_fractional": [["Al", 0.0185, 0.9905, 0.4596], ["In", 0.2181, 0.2067, 0.4322], ["Al", 0.012, 0.4732, 0.4635], ["In", 0.2261, 0.7224, 0.4477], ["Al", 0.5383, 0.0533, 0.4664], ["In", 0.7697, 0.2693, 0.44], ["Al", 0.5288, 0.5086, 0.4579], ["In", 0.72, 0.7217, 0.444], ["As", 0.106, 0.375, 0.4044], ["As", 0.4011, 0.1189, 0.4046], ["As", 0.1052, 0.8658, 0.4049], ["As", 0.3916, 0.6185, 0.4099], ["As", 0.6114, 0.3828, 0.4037], ["As", 0.8957, 0.1164, 0.4052], ["As", 0.6052, 0.8867, 0.4098], ["As", 0.8941, 0.6164, 0.41], ["Al", 0.9941, 0.2465, 0.3588], ["In", 0.2496, 0.9937, 0.361], ["Al", 0.9917, 0.7425, 0.3605], ["In", 0.2536, 0.5007, 0.3616], ["Al", 0.5002, 0.2524, 0.3593], ["In", 0.7483, 0.9972, 0.3617], ["Al", 0.4993, 0.754, 0.3629], ["In", 0.7554, 0.5063, 0.3607], ["As", 0.1142, 0.125, 0.3147], ["As", 0.3858, 0.375, 0.3147], ["As", 0.1142, 0.625, 0.3147], ["As", 0.3858, 0.875, 0.3147], ["As", 0.6142, 0.125, 0.3147], ["As", 0.8858, 0.375, 0.3147], ["As", 0.6142, 0.625, 0.3147], ["As", 0.8858, 0.875, 0.3147], ["Al", 0.0, 0.0, 0.2697], ["In", 0.25, 0.25, 0.2697], ["Al", 0.0, 0.5, 0.2697], ["In", 0.25, 0.75, 0.2697], ["Al", 0.5, 0.0, 0.2697], ["In", 0.75, 0.25, 0.2697], ["Al", 0.5, 0.5, 0.2697], ["In", 0.75, 0.75, 0.2697], ["As", 0.1142, 0.375, 0.2248], ["As", 0.3858, 0.125, 0.2248], ["As", 0.1142, 0.875, 0.2248], ["As", 0.3858, 0.625, 0.2248], ["As", 0.6142, 0.375, 0.2248], ["As", 0.8858, 0.125, 0.2248], ["As", 0.6142, 0.875, 0.2248], ["As", 0.8858, 0.625, 0.2248], ["Al", 0.0, 0.25, 0.1798], ["In", 0.25, 0.0, 0.1798], ["Al", 0.0, 0.75, 0.1798], ["In", 0.25, 0.5, 0.1798], ["Al", 0.5, 0.25, 0.1798], ["In", 0.75, 0.0, 0.1798], ["Al", 0.5, 0.75, 0.1798], ["In", 0.75, 0.5, 0.1798], ["As", 0.1142, 0.125, 0.1349], ["As", 0.3858, 0.375, 0.1349], ["As", 0.1142, 0.625, 0.1349], ["As", 0.3858, 0.875, 0.1349], ["As", 0.6142, 0.125, 0.1349], ["As", 0.8858, 0.375, 0.1349], ["As", 0.6142, 0.625, 0.1349], ["As", 0.8858, 0.875, 0.1349], ["Al", 0.0006, 0.0011, 0.0906], ["In", 0.2518, 0.2515, 0.0888], ["Al", 0.0013, 0.5047, 0.0897], ["In", 0.2462, 0.7513, 0.0891], ["Al", 0.4956, 0.0046, 0.0914], ["In", 0.7443, 0.2568, 0.0892], ["Al", 0.5044, 0.4966, 0.0893], ["In", 0.7496, 0.7497, 0.0904], ["As", 0.1206, 0.386, 0.0447], ["As", 0.3964, 0.1333, 0.0439], ["As", 0.1037, 0.8749, 0.0437], ["As", 0.3891, 0.6261, 0.0464], ["As", 0.5971, 0.3639, 0.0408], ["As", 0.901, 0.1373, 0.0458], ["As", 0.6076, 0.874, 0.0489], ["As", 0.8875, 0.6336, 0.0429], ["Al", 0.9835, 0.2915, 0.9999], ["In", 0.2604, 0.9946, 0.008], ["Al", 0.0164, 0.7358, 0.9939], ["In", 0.2478, 0.5218, 0.9988], ["Al", 0.5223, 0.1672, 0.9778], ["In", 0.7377, 0.0217, 0.0168], ["Al", 0.4737, 0.7719, 0.0017], ["In", 0.766, 0.4719, 0.0127], ["O", 0.3471, 0.1228, 0.6324], ["O", 0.5508, 0.5225, 0.7064], ["O", 0.479, 0.4323, 0.5027], ["Sc", 0.8157, 0.1952, 0.5924], ["O", 0.6964, 0.6466, 0.5825], ["O", 0.1949, 0.012, 0.9466], ["O", 0.2787, 0.5247, 0.5602], ["Sc", 0.0198, 0.1395, 0.6818], ["O", 0.7222, 0.8166, 0.8999], ["Sc", 0.6943, 0.9303, 0.8515], ["O", 0.8544, 0.3729, 0.5991], ["O", 0.1816, 0.0954, 0.5484], ["O", 0.0542, 0.7923, 0.8624], ["Sc", 0.7754, 0.9442, 0.522], ["Sc", 0.092, 0.8984, 0.9162], ["Sc", 0.5681, 0.7588, 0.9093], ["O", 0.6577, 0.1187, 0.9773], ["O", 0.0156, 0.5269, 0.9012], ["Sc", 0.5445, 0.4247, 0.8051], ["O", 0.7106, 0.3056, 0.5502], ["O", 0.8604, 0.9076, 0.8449], ["Sc", 0.7391, 0.4761, 0.706], ["Sc", 0.4356, 0.0027, 0.8382], ["Sc", 0.5546, 0.9827, 0.7494], ["Sc", 0.6111, 0.9189, 0.6465], ["Sc", 0.773, 0.6701, 0.7889], ["O", 0.9671, 0.4306, 0.8181], ["Sc", 0.0206, 0.5797, 0.8372], ["Sc", 0.3259, 0.261, 0.8373], ["O", 0.2848, 0.1884, 0.7174], ["O", 0.8408, 0.0199, 0.5753], ["O", 0.3728, 0.8667, 0.9829], ["O", 0.4143, 0.0829, 0.9519], ["O", 0.9945, 0.2404, 0.8774], ["Sc", 0.9629, 0.3733, 0.6441], ["O", 0.902, 0.4839, 0.6854], ["O", 0.62, 0.9862, 0.5069], ["Sc", 0.6532, 0.1922, 0.6918], ["Sc", 0.565, 0.2769, 0.5244], ["Sc", 0.7112, 0.4674, 0.5864], ["O", 0.6366, 0.3037, 0.8309], ["O", 0.8688, 0.6589, 0.8426], ["Ga", 0.4342, 0.5164, 0.5484], ["Sc", 0.5129, 0.4453, 0.6514], ["O", 0.0068, 0.0291, 0.8987], ["O", 0.9817, 0.7876, 0.9446], ["Sc", 0.7976, 0.3776, 0.8276], ["O", 0.3305, 0.9217, 0.5683], ["Sc", 0.8996, 0.3737, 0.5335], ["Sc", 0.5985, 0.6966, 0.7033], ["O", 0.056, 0.516, 0.6225], ["Sc", 0.0421, 0.3037, 0.7872], ["O", 0.2621, 0.2421, 0.8955], ["Sc", 0.2198, 0.5534, 0.634], ["O", 0.0521, 0.2604, 0.9551], ["Sc", 0.2488, 0.9799, 0.5057], ["O", 0.9745, 0.9753, 0.7011], ["O", 0.9009, 0.0224, 0.4932], ["O", 0.4297, 0.7161, 0.718], ["Sc", 0.9892, 0.8573, 0.8027], ["O", 0.2629, 0.9791, 0.8589], ["O", 0.7782, 0.8815, 0.6546], ["Sc", 0.0099, 0.0658, 0.5425], ["Sc", 0.3769, 0.7821, 0.6641], ["O", 0.4811, 0.6488, 0.8734], ["Sc", 0.3481, 0.9316, 0.9255], ["O", 0.9004, 0.779, 0.5675], ["Sc", 0.9877, 0.6196, 0.6639], ["O", 0.1225, 0.6405, 0.9819], ["Sc", 0.1113, 0.1625, 0.9124], ["Ga", 0.8345, 0.1955, 0.7504], ["Ga", 0.4926, 0.1661, 0.6227], ["O", 0.5908, 0.8843, 0.5844], ["O", 0.3287, 0.462, 0.6731], ["O", 0.1403, 0.0809, 0.467], ["O", 0.5442, 0.7318, 0.6453], ["O", 0.8877, 0.3779, 0.4714], ["O", 0.7752, 0.7832, 0.5023], ["O", 0.2914, 0.7008, 0.6217], ["O", 0.2771, 0.5286, 0.9349], ["O", 0.268, 0.6333, 0.7616], ["O", 0.0612, 0.9393, 0.5884], ["Sc", 0.9411, 0.3692, 0.9136], ["O", 0.211, 0.6137, 0.8584], ["Sc", 0.9003, 0.8906, 0.6144], ["O", 0.2361, 0.8534, 0.6971], ["O", 0.2377, 0.7963, 0.9105], ["O", 0.7855, 0.3491, 0.8893], ["O", 0.4397, 0.9362, 0.6599], ["O", 0.02, 0.029, 0.8088], ["O", 0.1718, 0.869, 0.7908], ["Sc", 0.8152, 0.9121, 0.7158], ["O", 0.4687, 0.1571, 0.8667], ["O", 0.7118, 0.4997, 0.7969], ["O", 0.1423, 0.4134, 0.7488], ["Ga", 0.0934, 0.892, 0.6784], ["O", 0.7382, 0.0908, 0.8715], ["O", 0.5813, 0.9869, 0.8086], ["O", 0.0047, 0.7879, 0.6519], ["O", 0.4859, 0.5808, 0.7889], ["O", 0.4107, 0.4055, 0.8492], ["O", 0.8597, 0.8227, 0.7648], ["O", 0.1334, 0.6921, 0.5562], ["O", 0.5236, 0.4503, 0.588], ["O", 0.1344, 0.6016, 0.6904], ["O", 0.88, 0.3801, 0.978], ["Sc", 0.2278, 0.0324, 0.5998], ["O", 0.0317, 0.6483, 0.781], ["Sc", 0.3994, 0.5439, 0.7383], ["O", 0.386, 0.8098, 0.8138], ["O", 0.8668, 0.227, 0.8041], ["Sc", 0.4931, 0.992, 0.549], ["Sc", 0.91, 0.0976, 0.8524], ["Sc", 0.8801, 0.7766, 0.8852], ["Ga", 0.5704, 0.7289, 0.5885], ["Sc", 0.3541, 0.5372, 0.8799], ["O", 0.6492, 0.7616, 0.8167], ["O", 0.5289, 0.142, 0.7284], ["Sc", 0.3208, 0.0318, 0.6888], ["O", 0.6322, 0.8694, 0.7133], ["O", 0.4103, 0.0326, 0.4958], ["O", 0.6251, 0.6045, 0.4747], ["O", 0.0525, 0.4359, 0.5177], ["O", 0.8307, 0.527, 0.5408], ["Sc", 0.3054, 0.8068, 0.7551], ["O", 0.4233, 0.3611, 0.7643], ["O", 0.6037, 0.1907, 0.475], ["Sc", 0.6472, 0.2301, 0.8843], ["O", 0.5092, 0.1587, 0.5663], ["O", 0.5295, 0.2823, 0.6586], ["Sc", 0.1424, 0.6304, 0.9192], ["Ga", 0.1484, 0.5528, 0.5287], ["O", 0.2826, 0.8051, 0.5009], ["O", 0.3875, 0.9588, 0.7435], ["O", 0.123, 0.5895, 0.4735], ["O", 0.0754, 0.9099, 0.506], ["O", 0.1703, 0.2241, 0.8133], ["Ga", 0.0457, 0.8159, 0.5492], ["O", 0.8895, 0.1956, 0.6487], ["O", 0.7442, 0.6401, 0.7264], ["Ga", 0.4057, 0.209, 0.7524], ["O", 0.7426, 0.3075, 0.7248], ["Ga", 0.5041, 0.7074, 0.8201], ["O", 0.684, 0.4681, 0.6475], ["Ga", 0.4003, 0.2013, 0.9147], ["Sc", 0.2213, 0.3395, 0.7003], ["Sc", 0.2308, 0.7911, 0.8462], ["O", 0.3608, 0.126, 0.7986], ["Ga", 0.7995, 0.6754, 0.5409], ["O", 0.4899, 0.9047, 0.8894], ["Ga", 0.13, 0.5742, 0.7471], ["O", 0.9863, 0.2138, 0.7354], ["O", 0.5528, 0.7113, 0.9643], ["Sc", 0.1863, 0.0454, 0.8068], ["O", 0.5235, 0.273, 0.9383], ["O", 0.7525, 0.072, 0.7301], ["Sc", 0.303, 0.7491, 0.5585], ["O", 0.1572, 0.032, 0.6593], ["O", 0.4582, 0.6739, 0.555], ["O", 0.629, 0.0909, 0.6403], ["O", 0.1046, 0.288, 0.6632], ["O", 0.9456, 0.2148, 0.5548]]}, "structure_after_r2scan": {"lattice_angstrom": [[11.771, 0.0, 0.0], [0.0, 11.771, 0.0], [0.0, 0.0, 32.732]], "sites_fractional": [["Al", 0.0211, 0.9807, 0.4581], ["In", 0.2183, 0.2044, 0.4339], ["Al", 0.0082, 0.4742, 0.4593], ["In", 0.2296, 0.7212, 0.4447], ["Al", 0.5439, 0.0465, 0.467], ["In", 0.7694, 0.262, 0.4404], ["Al", 0.5332, 0.4995, 0.4557], ["In", 0.7179, 0.7208, 0.4439], ["As", 0.1081, 0.3699, 0.4034], ["As", 0.4019, 0.1204, 0.4056], ["As", 0.1086, 0.8642, 0.4027], ["As", 0.3942, 0.614, 0.4087], ["As", 0.6152, 0.376, 0.4024], ["As", 0.8973, 0.1135, 0.405], ["As", 0.6043, 0.8851, 0.4099], ["As", 0.8914, 0.6181, 0.4093], ["Al", 0.9936, 0.2448, 0.3586], ["In", 0.2519, 0.9965, 0.361], ["Al", 0.9918, 0.7418, 0.3599], ["In", 0.253, 0.4992, 0.3614], ["Al", 0.4989, 0.2506, 0.3589], ["In", 0.7478, 0.9964, 0.3619], ["Al", 0.4989, 0.7524, 0.3627], ["In", 0.7549, 0.5052, 0.3606], ["As", 0.1142, 0.125, 0.3147], ["As", 0.3858, 0.375, 0.3147], ["As", 0.1142, 0.625, 0.3147], ["As", 0.3858, 0.875, 0.3147], ["As", 0.6142, 0.125, 0.3147], ["As", 0.8858, 0.375, 0.3147], ["As", 0.6142, 0.625, 0.3147], ["As", 0.8858, 0.875, 0.3147], ["Al", 0.0, 0.0, 0.2697], ["In", 0.25, 0.25, 0.2697], ["Al", 0.0, 0.5, 0.2697], ["In", 0.25, 0.75, 0.2697], ["Al", 0.5, 0.0, 0.2697], ["In", 0.75, 0.25, 0.2697], ["Al", 0.5, 0.5, 0.2697], ["In", 0.75, 0.75, 0.2697], ["As", 0.1142, 0.375, 0.2248], ["As", 0.3858, 0.125, 0.2248], ["As", 0.1142, 0.875, 0.2248], ["As", 0.3858, 0.625, 0.2248], ["As", 0.6142, 0.375, 0.2248], ["As", 0.8858, 0.125, 0.2248], ["As", 0.6142, 0.875, 0.2248], ["As", 0.8858, 0.625, 0.2248], ["Al", 0.0, 0.25, 0.1798], ["In", 0.25, 0.0, 0.1798], ["Al", 0.0, 0.75, 0.1798], ["In", 0.25, 0.5, 0.1798], ["Al", 0.5, 0.25, 0.1798], ["In", 0.75, 0.0, 0.1798], ["Al", 0.5, 0.75, 0.1798], ["In", 0.75, 0.5, 0.1798], ["As", 0.1142, 0.125, 0.1349], ["As", 0.3858, 0.375, 0.1349], ["As", 0.1142, 0.625, 0.1349], ["As", 0.3858, 0.875, 0.1349], ["As", 0.6142, 0.125, 0.1349], ["As", 0.8858, 0.375, 0.1349], ["As", 0.6142, 0.625, 0.1349], ["As", 0.8858, 0.875, 0.1349], ["Al", 0.9982, 0.0025, 0.0903], ["In", 0.2519, 0.2513, 0.0888], ["Al", 0.9999, 0.5056, 0.0897], ["In", 0.2449, 0.7518, 0.0899], ["Al", 0.4957, 0.0051, 0.0901], ["In", 0.743, 0.2569, 0.0893], ["Al", 0.5038, 0.4962, 0.0892], ["In", 0.7477, 0.7519, 0.0905], ["As", 0.1186, 0.3859, 0.0449], ["As", 0.3962, 0.1356, 0.0415], ["As", 0.0988, 0.8715, 0.0442], ["As", 0.3873, 0.627, 0.0469], ["As", 0.5933, 0.3611, 0.04], ["As", 0.8976, 0.1382, 0.0444], ["As", 0.6067, 0.8735, 0.0465], ["As", 0.8843, 0.6339, 0.0426], ["Al", 0.9788, 0.2954, 0.0003], ["In", 0.2552, 0.992, 0.0097], ["Al", 0.0111, 0.7355, 0.9936], ["In", 0.2455, 0.5224, 0.9995], ["Al", 0.5167, 0.1647, 0.9731], ["In", 0.7336, 0.025, 0.0138], ["Al", 0.4689, 0.7707, 0.0012], ["In", 0.7599, 0.4741, 0.0124], ["O", 0.3404, 0.1169, 0.6295], ["O", 0.5528, 0.5302, 0.7088], ["O", 0.4962, 0.4237, 0.5021], ["Sc", 0.834, 0.1965, 0.5916], ["O", 0.7087, 0.6415, 0.5877], ["O", 0.1851, 0.0084, 0.9483], ["O", 0.2994, 0.548, 0.5409], ["Sc", 0.0399, 0.1448, 0.6841], ["O", 0.7084, 0.8117, 0.8992], ["Sc", 0.6856, 0.9541, 0.8629], ["O", 0.8701, 0.3719, 0.5985], ["O", 0.1848, 0.087, 0.5457], ["O", 0.0441, 0.7846, 0.8618], ["Sc", 0.7792, 0.9342, 0.5234], ["Sc", 0.0886, 0.8947, 0.916], ["Sc", 0.5557, 0.7511, 0.908], ["O", 0.6512, 0.1131, 0.9715], ["O", 0.0073, 0.5339, 0.903], ["Sc", 0.4984, 0.3925, 0.8047], ["O", 0.7154, 0.2996, 0.5533], ["O", 0.846, 0.9113, 0.8485], ["Sc", 0.7406, 0.4718, 0.7127], ["Sc", 0.4271, 0.9847, 0.8384], ["Sc", 0.5793, 0.9866, 0.7527], ["Sc", 0.6128, 0.9224, 0.648], ["Sc", 0.7995, 0.6644, 0.7801], ["O", 0.9664, 0.4315, 0.8236], ["Sc", 0.0109, 0.584, 0.8413], ["Sc", 0.3051, 0.2485, 0.8318], ["O", 0.2679, 0.1673, 0.7161], ["O", 0.8503, 0.0223, 0.5735], ["O", 0.3681, 0.8668, 0.9829], ["O", 0.4083, 0.0849, 0.9469], ["O", 0.9833, 0.2392, 0.881], ["Sc", 0.969, 0.3751, 0.6482], ["O", 0.9001, 0.4673, 0.6919], ["O", 0.6243, 0.9796, 0.5077], ["Sc", 0.6264, 0.2042, 0.6937], ["Sc", 0.5722, 0.2697, 0.5253], ["Sc", 0.7202, 0.458, 0.5884], ["O", 0.6315, 0.3291, 0.8314], ["O", 0.8507, 0.658, 0.8422], ["Ga", 0.4537, 0.5209, 0.5451], ["Sc", 0.5214, 0.4528, 0.6522], ["O", 0.0264, 0.0281, 0.8887], ["O", 0.9725, 0.7908, 0.9447], ["Sc", 0.7944, 0.3911, 0.8241], ["O", 0.3322, 0.9119, 0.5655], ["Sc", 0.9079, 0.3742, 0.5316], ["Sc", 0.6101, 0.7053, 0.7137], ["O", 0.0359, 0.5324, 0.6315], ["Sc", 0.0314, 0.3091, 0.7875], ["O", 0.2538, 0.2263, 0.8922], ["Sc", 0.1896, 0.571, 0.65], ["O", 0.0511, 0.2675, 0.9562], ["Sc", 0.2543, 0.9679, 0.5045], ["O", 0.9845, 0.9831, 0.7058], ["O", 0.9027, 0.0089, 0.4915], ["O", 0.4292, 0.727, 0.7213], ["Sc", 0.9768, 0.8609, 0.8044], ["O", 0.2601, 0.9576, 0.8652], ["O", 0.7839, 0.9085, 0.6529], ["Sc", 0.0133, 0.0607, 0.5392], ["Sc", 0.3838, 0.7754, 0.6634], ["O", 0.4843, 0.6432, 0.8671], ["Sc", 0.3397, 0.9312, 0.9261], ["O", 0.8979, 0.784, 0.5649], ["Sc", 0.9468, 0.6255, 0.675], ["O", 0.1189, 0.6411, 0.982], ["Sc", 0.1077, 0.1629, 0.915], ["Ga", 0.8299, 0.1943, 0.7502], ["Ga", 0.4832, 0.1696, 0.622], ["O", 0.6017, 0.8816, 0.5857], ["O", 0.3121, 0.4802, 0.6857], ["O", 0.1412, 0.0728, 0.4656], ["O", 0.5507, 0.7281, 0.6496], ["O", 0.8865, 0.3771, 0.4693], ["O", 0.7731, 0.7738, 0.5021], ["O", 0.2874, 0.69, 0.6239], ["O", 0.2772, 0.5264, 0.9343], ["O", 0.2562, 0.6506, 0.762], ["O", 0.0656, 0.9303, 0.5853], ["Sc", 0.9357, 0.3744, 0.9145], ["O", 0.2063, 0.6086, 0.858], ["Sc", 0.9061, 0.8937, 0.6129], ["O", 0.2375, 0.8555, 0.6973], ["O", 0.228, 0.786, 0.9117], ["O", 0.7811, 0.3654, 0.8885], ["O", 0.4352, 0.9289, 0.6546], ["O", 0.9958, 0.0289, 0.8053], ["O", 0.1649, 0.8728, 0.7942], ["Sc", 0.8235, 0.921, 0.7138], ["O", 0.461, 0.152, 0.8588], ["O", 0.7582, 0.4957, 0.7766], ["O", 0.1387, 0.4218, 0.7546], ["Ga", 0.0903, 0.8895, 0.6803], ["O", 0.7378, 0.1106, 0.8747], ["O", 0.5841, 0.9679, 0.8132], ["O", 0.9921, 0.7908, 0.6554], ["O", 0.459, 0.5502, 0.7904], ["O", 0.3904, 0.3909, 0.8521], ["O", 0.8593, 0.826, 0.7632], ["O", 0.1316, 0.6839, 0.554], ["O", 0.5297, 0.4541, 0.5884], ["O", 0.102, 0.6247, 0.699], ["O", 0.8742, 0.3814, 0.9775], ["Sc", 0.2271, 0.0198, 0.5966], ["O", 0.0073, 0.6492, 0.7831], ["Sc", 0.3887, 0.5663, 0.7351], ["O", 0.3869, 0.8043, 0.8129], ["O", 0.8586, 0.2368, 0.804], ["Sc", 0.4955, 0.983, 0.5497], ["Sc", 0.9053, 0.107, 0.8521], ["Sc", 0.868, 0.7739, 0.8856], ["Ga", 0.5823, 0.7259, 0.5933], ["Sc", 0.3505, 0.5337, 0.8789], ["O", 0.629, 0.7192, 0.7812], ["O", 0.5301, 0.1481, 0.7379], ["Sc", 0.3157, 0.0237, 0.6835], ["O", 0.6369, 0.8776, 0.711], ["O", 0.4158, 0.0242, 0.4955], ["O", 0.6206, 0.603, 0.4724], ["O", 0.0561, 0.4389, 0.513], ["O", 0.8256, 0.5211, 0.5393], ["Sc", 0.3026, 0.822, 0.7557], ["O", 0.3795, 0.3043, 0.7737], ["O", 0.6112, 0.184, 0.4752], ["Sc", 0.6499, 0.2542, 0.8859], ["O", 0.5089, 0.1538, 0.5665], ["O", 0.5002, 0.2871, 0.6606], ["Sc", 0.1428, 0.6277, 0.9209], ["Ga", 0.1543, 0.5567, 0.5205], ["O", 0.2872, 0.7943, 0.4992], ["O", 0.4015, 0.9718, 0.7408], ["O", 0.1159, 0.5937, 0.4669], ["O", 0.0801, 0.8995, 0.5031], ["O", 0.1467, 0.2158, 0.8145], ["Ga", 0.0467, 0.8089, 0.5469], ["O", 0.9208, 0.1917, 0.6454], ["O", 0.7761, 0.6515, 0.7118], ["Ga", 0.3809, 0.1482, 0.7547], ["O", 0.7362, 0.2989, 0.7236], ["Ga", 0.501, 0.6904, 0.8119], ["O", 0.6857, 0.4412, 0.65], ["Ga", 0.3994, 0.1979, 0.9075], ["Sc", 0.2314, 0.3381, 0.7109], ["Sc", 0.2256, 0.7834, 0.8465], ["O", 0.3214, 0.0878, 0.8024], ["Ga", 0.8001, 0.6704, 0.5423], ["O", 0.4858, 0.9024, 0.8911], ["Ga", 0.119, 0.5812, 0.753], ["O", 0.9794, 0.2204, 0.7354], ["O", 0.5369, 0.7026, 0.9624], ["Sc", 0.1596, 0.0377, 0.8195], ["O", 0.52, 0.2719, 0.933], ["O", 0.7464, 0.0674, 0.7343], ["Sc", 0.3064, 0.7313, 0.5569], ["O", 0.1535, 0.0228, 0.6554], ["O", 0.4729, 0.6764, 0.5579], ["O", 0.6133, 0.0962, 0.6448], ["O", 0.1174, 0.3057, 0.6702], ["O", 0.9521, 0.2133, 0.5494]]}, "definitions": "The barrier for holes is the channel's valence edge less the insulator's, and that for electrons is the insulator's conduction edge less the channel's. By our own rule, the glass's valence edge passes over one filled level for every 20 anions, which in oxides usually puts it 0.2 to 0.7 eV under the highest, and with nitrogen can put it further. Its conduction edge passes over up to as many empty levels that are spread over fewer than ten atoms.", "run_times": ["r²SCAN and HSE06 on the channel's crystal in our DFT code (8 atoms): 322 s on 16 vCPUs (Intel Xeon).", "melt, quench and vibrations of the glass with PET-MAD, 6 runs (110 atoms): 1,062 to 2,281 s each on 4 vCPUs (AMD EPYC, Intel Xeon).", "r²SCAN relaxation of the glass in our DFT code, 6 runs (110 atoms): 134 to 514 s each on 16 vCPUs (AMD EPYC, Intel Xeon).", "levels of the glass in our DFT code, once with HSE06 and twice with dielectric-dependent PBE0, 6 runs (110 atoms): 284 to 524 s each on 16 vCPUs (AMD EPYC, Intel Xeon).", "melt and quench of the insulator on the channel with PET-MAD, 10 runs (250 atoms): 617 to 1,292 s each on 16 vCPUs (AMD EPYC, Intel Xeon).", "r²SCAN relaxation of the stack in our DFT code, 10 runs (250 atoms): 325 to 581 s each on 16 vCPUs (AMD EPYC, Intel Xeon)."]}